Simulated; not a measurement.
{"formula": "GaAs", "crystal": "GaAs", "space_group": "F-43m", "property": "how much a point defect lowers the lattice thermal conductivity", "of": {"defect": "C on Ga's site", "site": "4a (0, 0, 0)", "charge": 1, "unpaired_electrons": 0, "guest's_distance_from_that_site_in_r²SCAN_Å": 0.0, "masses_amu": {"C": 12.0, "Ga": 69.7}, "1e20_per_cm3_as_percent_of_the_atoms": 0.23}, "series": ["Defects on Ga's site in GaAs, at a charge of +1, as scatterers of heat", "C on Ga's site in GaAs, at each charge, as a scatterer of heat", "C on Ga's site in different crystals, at a charge of +1, as a scatterer of heat"], "method": {"programs": "VASP 6.6.1 for the forces, phono3py 4.13 for three-phonon scattering and the Boltzmann equation, FourPhonon 1.3 for four-phonon scattering, and our own scripts for the sum over the three lowest branches, isotope scattering (by Tamura's formula), relaxations, force constants and T-matrix", "steps": ["The defect's spin and starting structure were taken from a separate search of ours in VASP, among several structures. By that search's energies in r²SCAN, set against HSE06's band edges, this is its stable charge for Fermi levels from 0 to 0.91 eV above the valence-band top, in a gap of 1.36 eV.", "It was relaxed in r²SCAN in supercells of 64 and 216 sites, and from r²SCAN's structure in HSE06 and in PBEsol in 64, each at that method's own lattice constants, in a uniform background charge. Since one k-point can distort a defect in the small supercell, r²SCAN relaxed it there with 4 symmetric ones, and the force that one alone then leaves was taken out of the other two methods' relaxations. Its distances and stretching constants are given for the large supercell in r²SCAN, and for the small one in the other two.", "In each of those, force constants were calculated for the guest and its first neighbours, and for any far-moved or spin-bearing atoms and their neighbours, by moves of ±0.02 Å, with symmetry used for equivalent atoms. In r²SCAN's small supercell that was done for the nearest 17 atoms, out to about the second neighbours, and every method takes the outer ones' part from there. HSE06 and PBEsol take the change from the small supercell to the large one from r²SCAN. Further out, to about 11 Å, the change in the force constants comes from the defect's strain and the pure crystal's third-order constants.", "Each phonon's rate of scattering is the T-matrix's, which holds to all orders for one defect in an endless crystal (after Mingo and others, 2010). It's averaged over the defect's orientations, multiplied by the concentration, and added to the phonon's other rates. A rate that is given for a frequency is a weighted mean over the phonons within about 12% of it, each scaled to it as the fourth power (or within about 20% and as the square, for the pure crystal's). So near a sharp resonance it can be far from the rate at that very frequency. Mass and bonds interfere, so their separate parts don't add up to the whole. A resonance here is a frequency at which one scattering channel's phase shift rises through an odd multiple of π/2, where that channel scatters as strongly as it can. It may be sharp or very broad, and is counted only if the shift goes on by at least 0.1π before it falls back. The shifts are found with the crystal's spectrum smoothed over about 0.2% of its highest frequency, so a resonance that needs a sharper feature of that spectrum, such as a flat band's edge, isn't counted. In 200 tests on coarser grids of frequencies and wavevectors, 96% gave the same result within 3%. In the others the lowest resonance moved by up to 60%, or was found on only one grid.", "The pure crystal was relaxed in each method, at 0 K and with no thermal expansion. HSE06's was relaxed in r²SCAN with the hybrid's change in the forces and stress added, as found in a supercell of 64 atoms.", "Its harmonic force constants come from moving each atom by ±0.02 Å, in r²SCAN in a supercell of 216 atoms. HSE06's and PBEsol's are those, plus the method's own difference from r²SCAN in 64 atoms. Each supercell has one k-point, away from Γ, and a cutoff of 420 eV. The host's Ga has its d shell in the PAW core. The dipoles' long-range part has VASP's Born charges in PBEsol, and the electronic permittivity in r²SCAN from our DFT code. It's multiplied by 1.01 in HSE06 and 0.88 in PBEsol, as fitted to their distant force constants.", "Its third- and fourth-order constants were fitted to the forces in small, randomly shaken supercells, in r²SCAN and in PBEsol. HSE06 has no fit of its own. It takes r²SCAN's, with the third order multiplied by 1.03, the ratio of the two methods' cubic forces in one shaken supercell.", "The conductivity is the lattice's alone, with three-phonon, four-phonon and natural isotope scattering, and is a mean over directions unless one is named. Relaxation times were summed over a mesh of 29,791 wavevectors, except in the three lowest branches, which our own script summed over 6,000 distinct ones that crowd towards Γ. There the three- and four-phonon rates are interpolated, with the three-phonon ones near Γ calculated on meshes two and four times as fine. For longer waves than were calculated, both are taken to fall as the square of the frequency. What the full solution of the Boltzmann equation adds to the relaxation times' result was taken from a mesh of 9,261 wavevectors, and the tunnelling between branches was added."], "known_error": "This method missed our pass mark against measurements at 300 K. For 11 impurities that give few free carriers, r²SCAN's added thermal resistivity is typically off by a factor of 1.6, either way, where the mark was 1.5. The worst three are off by 2.5 to 3, and the conductivity itself typically by 22%. Of 21 pairs of their samples that differ clearly, 15 are in the right order. A twelfth impurity gave no result. It's much worse for dopants that give free carriers. For five in Si, 3C-SiC and GaN, the measured added resistivity is typically four times r²SCAN's, and can be far more, probably because the carriers' own scattering is left out. So these values aren't those of a crystal with that many free carriers. The change in the force constants is cut off beyond the nearest atoms, in every method alike. Against r²SCAN's own forces for a frozen sound wave, on ten dopants, that put the bonds' part of the scattering off by about 10% in the middle of the acoustic band, and by a typical factor of 1.5 (2.7 at worst) at the lowest frequencies tested, either way. Against published calculations of 12 defects, r²SCAN's added resistivity is within 40% for nine. For three shallow dopants it's about two to four times smaller than theirs, which we haven't explained."}, "results": {"r²SCAN": {"mean_conductivity_at_300_K_without_free_carriers_W_per_m_K": {"pure": 43.2, "1e17 per cm³": 43.1, "1e18 per cm³": 42.9, "1e19 per cm³": 40.7, "1e20 per cm³": 30.6, "1e21 per cm³": 16.0}, "defects_per_cm3_that_lower_it_by": {"a tenth": 2e+19, "half": 3.9e+20}, "with_1e20_defects_per_cm3": {"fall_at_300_K_percent": 29, "added_thermal_resistivity_at_300_K_m_K_per_kW": 9.5, "conductivity_at_300_K_with_part_of_the_scattering_W_per_m_K": {"the change of mass alone": 36.0, "the change of the bonds alone": 32.2}, "other_conductivities_W_per_m_K": {"at 200 K": {"pure": 70.5, "with_defects": 44.6}, "at 400 K": {"pure": 30.7, "with_defects": 23.4}, "at 600 K": {"pure": 19.0, "with_defects": 15.8}, "with boundaries that limit free paths to 20 nm, at 300 K": {"pure": 7.19, "with_defects": 5.66}, "with boundaries that limit free paths to 100 nm, at 300 K": {"pure": 16.6, "with_defects": 11.4}, "with boundaries that limit free paths to 1000 nm, at 300 K": {"pure": 31.2, "with_defects": 20.8}}, "below_which_half_of_the_heat_is_carried_by_relaxation_times_at_300_K": {"frequency_THz": {"pure": 1.8}, "free_path_nm": {"pure": 190}}, "mean_scattering_rates_of_phonons_at_300_K_per_ns": {"0.5 THz": {"by_the_defects": 0.012, "by_their_mass_alone": 0.0073, "by_their_bonds_alone": 0.0049, "in_the_pure_crystal": 2.2}, "1 THz": {"by_the_defects": 0.25, "by_their_mass_alone": 0.13, "by_their_bonds_alone": 0.12, "in_the_pure_crystal": 4.8}, "1.5 THz": {"by_the_defects": 2.4, "by_their_mass_alone": 0.79, "by_their_bonds_alone": 1.6, "in_the_pure_crystal": 9.0}, "2 THz": {"by_the_defects": 21, "by_their_mass_alone": 4.4, "by_their_bonds_alone": 18, "in_the_pure_crystal": 30}, "3 THz": {"by_the_defects": 74, "by_their_mass_alone": 35, "in_the_pure_crystal": 49}, "4 THz": {"by_the_defects": 40, "by_their_mass_alone": 10, "by_their_bonds_alone": 15, "in_the_pure_crystal": 85}}}, "lowest_resonance": {"frequency_THz": 3.6}, "the_guest's_neighbours": [{"to": "4 As", "distance_Å": 2.11, "stretching_constant_eV_per_Å2": 3.9}], "Ga's_neighbours_in_the_pure_crystal": [{"to": "4 As", "distance_Å": 2.46, "stretching_constant_eV_per_Å2": 5.9}], "principal_stiffnesses_against_moving_that_atom_alone_eV_per_Å2": {"C": [10.4, 10.4, 10.4], "Ga in the pure crystal": [9.6, 9.6, 9.6]}}, "HSE06": {"mean_conductivity_at_300_K_without_free_carriers_W_per_m_K": {"pure": 46.9, "1e17 per cm³": 46.9, "1e18 per cm³": 46.6, "1e19 per cm³": 44.1, "1e20 per cm³": 32.7, "1e21 per cm³": 16.8}, "defects_per_cm3_that_lower_it_by": {"a tenth": 1.9e+19, "half": 3.5e+20}, "with_1e20_defects_per_cm3": {"fall_at_300_K_percent": 30, "added_thermal_resistivity_at_300_K_m_K_per_kW": 9.2, "conductivity_at_300_K_with_part_of_the_scattering_W_per_m_K": {"the change of mass alone": 38.9, "the change of the bonds alone": 34.5}, "other_conductivities_W_per_m_K": {"at 200 K": {"pure": 76.5, "with_defects": 47.6}, "at 400 K": {"pure": 33.4, "with_defects": 25.1}, "at 600 K": {"pure": 20.8, "with_defects": 17.1}, "with boundaries that limit free paths to 20 nm, at 300 K": {"pure": 7.42, "with_defects": 5.81}, "with boundaries that limit free paths to 100 nm, at 300 K": {"pure": 17.3, "with_defects": 11.8}, "with boundaries that limit free paths to 1000 nm, at 300 K": {"pure": 33.3, "with_defects": 21.8}}, "below_which_half_of_the_heat_is_carried_by_relaxation_times_at_300_K": {"frequency_THz": {"pure": 1.8}, "free_path_nm": {"pure": 220}}, "mean_scattering_rates_of_phonons_at_300_K_per_ns": {"0.5 THz": {"by_the_defects": 0.013, "by_their_mass_alone": 0.007, "by_their_bonds_alone": 0.0058, "in_the_pure_crystal": 1.9}, "1 THz": {"by_the_defects": 0.26, "by_their_mass_alone": 0.12, "by_their_bonds_alone": 0.13, "in_the_pure_crystal": 4.4}, "1.5 THz": {"by_the_defects": 2.3, "by_their_mass_alone": 0.73, "by_their_bonds_alone": 1.6, "in_the_pure_crystal": 7.9}, "2 THz": {"by_their_mass_alone": 4.0, "by_their_bonds_alone": 16, "in_the_pure_crystal": 27}, "3 THz": {"by_the_defects": 73, "by_their_mass_alone": 35, "by_their_bonds_alone": 67, "in_the_pure_crystal": 50}, "4 THz": {"by_the_defects": 62, "by_their_mass_alone": 14, "by_their_bonds_alone": 17, "in_the_pure_crystal": 70}}}, "lowest_resonance": {"frequency_THz": 3.7}, "the_guest's_neighbours": [{"to": "4 As", "distance_Å": 2.11, "stretching_constant_eV_per_Å2": 4.6}], "Ga's_neighbours_in_the_pure_crystal": [{"to": "4 As", "distance_Å": 2.45, "stretching_constant_eV_per_Å2": 6.1}], "principal_stiffnesses_against_moving_that_atom_alone_eV_per_Å2": {"C": [11.9, 11.9, 11.9], "Ga in the pure crystal": [10.0, 10.0, 10.0]}}, "PBEsol": {"mean_conductivity_at_300_K_without_free_carriers_W_per_m_K": {"pure": 36.9, "1e17 per cm³": 36.9, "1e18 per cm³": 36.7, "1e19 per cm³": 35.2, "1e20 per cm³": 27.1, "1e21 per cm³": 14.5}, "defects_per_cm3_that_lower_it_by": {"a tenth": 2.4e+19, "half": 4.6e+20}, "with_1e20_defects_per_cm3": {"fall_at_300_K_percent": 27, "added_thermal_resistivity_at_300_K_m_K_per_kW": 9.8, "conductivity_at_300_K_with_part_of_the_scattering_W_per_m_K": {"the change of mass alone": 32.0, "the change of the bonds alone": 28.4}, "other_conductivities_W_per_m_K": {"at 200 K": {"pure": 61.0, "with_defects": 40.1}, "at 400 K": {"pure": 26.2, "with_defects": 20.6}, "at 600 K": {"pure": 16.1, "with_defects": 13.7}, "with boundaries that limit free paths to 20 nm, at 300 K": {"pure": 6.14, "with_defects": 4.93}, "with boundaries that limit free paths to 100 nm, at 300 K": {"pure": 13.6, "with_defects": 9.77}, "with boundaries that limit free paths to 1000 nm, at 300 K": {"pure": 25.8, "with_defects": 17.9}}, "below_which_half_of_the_heat_is_carried_by_relaxation_times_at_300_K": {"frequency_THz": {"pure": 1.6}, "free_path_nm": {"pure": 250}}, "mean_scattering_rates_of_phonons_at_300_K_per_ns": {"0.5 THz": {"by_their_mass_alone": 0.009, "in_the_pure_crystal": 1.9}, "1 THz": {"by_their_mass_alone": 0.16, "in_the_pure_crystal": 5.0}, "1.5 THz": {"by_their_mass_alone": 1.2, "in_the_pure_crystal": 11}, "2 THz": {"by_their_mass_alone": 6.3, "in_the_pure_crystal": 44}, "3 THz": {"by_their_mass_alone": 37, "in_the_pure_crystal": 70}, "4 THz": {"by_their_mass_alone": 8.1, "in_the_pure_crystal": 130}}}, "lowest_resonance": {"frequency_THz": 3.5}, "the_guest's_neighbours": [{"to": "4 As", "distance_Å": 2.11, "stretching_constant_eV_per_Å2": 4.1}], "Ga's_neighbours_in_the_pure_crystal": [{"to": "4 As", "distance_Å": 2.46, "stretching_constant_eV_per_Å2": 5.9}], "principal_stiffnesses_against_moving_that_atom_alone_eV_per_Å2": {"C": [10.4, 10.4, 10.4], "Ga in the pure crystal": [9.3, 9.3, 9.3]}}}, "structure": {"host": {"cell_in_Å": {"r²SCAN": {"a": 5.672}, "HSE06": {"a": 5.667}, "PBEsol": {"a": 5.683}}, "sites_in_r²SCAN": [["Ga", "4a", 0.0, 0.0, 0.0], ["As", "4c", 0.25, 0.25, 0.25]], "starting_structure": "a measured one from the Crystallography Open Database"}, "the_guest's_place_in_r²SCAN_as_fractions_of_the_cell": [0.0, 0.0, 0.0], "nearby_atoms_in_r²SCAN_in_Å_from_the_guest_with_x_along_a_and_y_in_the_plane_of_a_and_b": [["C", 0.0, 0.0, 0.0], ["As", 1.22, 1.22, 1.22], ["As", -1.22, 1.22, -1.22], ["As", 1.22, -1.22, -1.22], ["As", -1.22, -1.22, 1.22], ["Ga", 2.78, 2.78, -0.04], ["Ga", -2.78, -2.78, -0.04], ["Ga", -2.78, -0.05, -2.77], ["Ga", 0.04, 2.78, -2.78], ["Ga", 2.77, -0.05, 2.78], ["Ga", 0.04, -2.78, 2.78], ["Ga", 2.77, -2.78, 0.05], ["Ga", -0.05, -2.78, -2.77], ["Ga", 2.78, 0.04, -2.78], ["Ga", -2.78, 2.77, 0.05], ["Ga", -2.78, 0.04, 2.78], ["Ga", -0.05, 2.77, 2.78]]}, "notes": {"on all the methods": ["These values are for this defect alone, spread at random, with no clusters or precipitates. The higher concentrations may be far more than the crystal can dissolve.", "A charged defect comes with free carriers or with other defects that balance its charge, and their own scattering is left out, as is any heat that carriers conduct. For a shallow dopant, the free carriers can scatter more than the dopant does.", "The charge's pull on the ions is included only within the supercell. In 16 tests in r²SCAN, carrying it on to 11 Å by Coulomb's law typically raised the added resistivity by about 10% (from −4 to +21%), so it's probably a little low here, unless other charges screen that pull. The rates at the lowest frequencies typically rose by half, and at most nearly threefold, while some others fell. In 56 more tests it moved the lowest resonance by over 10% in about a tenth, and at most by a factor of two.", "Spin–orbit coupling is left out.", "In r²SCAN, the added resistivity at 1e20 per cm³ changes by 0.95% without the finest mesh of wavevectors, by relaxation times, and by 7.3% if the second neighbours' own force constants come from the strain alone.", "The pure crystal's own force constants and scattering rates were calculated once beforehand, in 113 core-hours, which the runs below leave out.", "VASP prints its BRMIX warning once in a charged cell's first, rough run, since that starts from neutral atoms' density. That one is harmless."]}, "run_times": ["r²SCAN relaxation in VASP, 2 runs (64 to 216 atoms): 406 to 753 s each on 32 vCPUs (AMD EPYC).", "r²SCAN relaxation in VASP (64 atoms): 105 s on 16 vCPUs (AMD EPYC).", "r²SCAN force constants in VASP (64 atoms): 794 s on 16 vCPUs (AMD EPYC).", "the change in the force constants, and the supercell's stability, 4 runs: 1 to 2 s each on 4 vCPUs (AMD EPYC).", "r²SCAN force constants in VASP, 2 runs (216 atoms): 1,406 to 1,626 s each on 32 vCPUs (AMD EPYC).", "the T-matrix, and the Boltzmann equation in phono3py, 3 runs: 310 to 423 s each on 16 vCPUs (AMD EPYC, Intel Xeon).", "the scattering's phase shifts, for any resonances, 3 runs: 78 to 94 s each on 16 vCPUs (AMD EPYC).", "HSE06 relaxation in VASP (64 atoms): 282 s on 16 vCPUs (Intel Xeon).", "HSE06 force constants in VASP (64 atoms): 2,086 s on 16 vCPUs (AMD EPYC).", "PBEsol relaxation in VASP (64 atoms): 95 s on 16 vCPUs (AMD EPYC).", "PBEsol force constants in VASP (64 atoms): 345 s on 16 vCPUs (AMD EPYC)."]}